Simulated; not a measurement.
{"formula": "Y4C7", "space_group": "P2_1/c", "property": "Seebeck coefficient against doping and temperature", "of": {"carriers": "holes"}, "method": {"name": "Boltzmann equation at a constant relaxation time, on r²SCAN's bands with spin–orbit coupling", "program": "The DFT code and BoltzTraP2 26.3.1", "known_error": "In our tests on six undoped semimetals at 300 K, it had the wrong sign in four, and missed the measured coefficients by 9 to 177 μV/K. In our tests on 18 doped crystals with gaps under 1 eV in r²SCAN, it missed 76 measured coefficients by 24 μV/K in the median, and nine in ten by under 100. Our checks add no k-points between the lines that a note describes, so a value can occasionally be off by several times what they show, above all where many bands cross near an edge, as in a supercell."}, "notes": ["The undoped values hang on the gap, and the coefficient above all on the assumption that electrons and holes have the same relaxation time.", "Each mass is that of one parabolic band with as many holes and the same conductivity or Seebeck coefficient. Those are of the holes alone, and count the undoped crystal's own among them.", "The values without an axis are for grains of all orientations side by side. In so low a symmetry the axes are the conductivity's principal ones, which are found anew at each doping and temperature.", "While one sign of carrier conducts, the coefficient depends on how the relaxation time changes with energy, and not on its length. The second set of values has scattering in proportion to the density of states, which in doped crystals missed measurements by more, nearly always falling short, and sometimes had the wrong sign.", "Doping only moves the Fermi level in the static crystal's bands, which is crude at 10²¹ per cm³. Phonon drag and polarons are left out, and whether the crystal can be so doped or so heated isn't calculated."], "caution": "Some of these results are doubtful; see the notes after them.", "values": {"net_doping_per_cm3": [1e+18, 1e+19, 1e+20, 1e+21], "seebeck_coefficient_microvolt_per_K": {"300 K": [-28, 148, 81, 42], "600 K": [-38, 14, 140, 77], "900 K": [-42, -22, 121, 106]}, "seebeck_coefficient_with_scattering_by_density_of_states_microvolt_per_K": {"300 K": [-84, 67, 43, -15], "600 K": [-75, -51, 56, -25], "900 K": [-77, -71, -4, -16]}, "seebeck_coefficient_by_axis_microvolt_per_K": {"best conducting": {"300 K": [-114, 199, 83, 34], "600 K": [-110, -71, 145, 65], "900 K": [-107, -94, 161, 95]}, "second": {"300 K": [117, 90, 76, 44], "600 K": [79, 124, 121, 72], "900 K": [55, 76, 55, 96]}, "third": {"300 K": [null, null, 91, 67], "600 K": [null, null, 206, 126], "900 K": [null, null, 243, 167]}}, "conductivity_over_relaxation_time_1e18_per_ohm_m_s": {"300 K": [0.61, 0.85, 6.1, 38], "600 K": [2.4, 2.4, 5.8, 34], "900 K": [5.1, 5.0, 6.2, 29]}, "conductivity_over_relaxation_time_by_axis_1e18_per_ohm_m_s": {"best conducting": {"300 K": [1.1, 1.3, 10, 55], "600 K": [4.5, 4.0, 9.5, 49], "900 K": [9.1, 8.6, 8.9, 42]}, "second": {"300 K": [0.64, 1.2, 7.1, 44], "600 K": [2.6, 2.8, 6.7, 38], "900 K": [5.3, 5.4, 8.1, 31]}, "third": {"300 K": [null, 0.11, 0.93, 16], "600 K": [null, null, 1.1, 14], "900 K": [0.83, 0.84, 1.4, 13]}}, "undoped_seebeck_coefficient_microvolt_per_K": {"300 K": -59, "600 K": -44, "900 K": -44}, "undoped_seebeck_coefficient_with_scattering_by_density_of_states_microvolt_per_K": {"300 K": -101, "600 K": -78, "900 K": -77}, "undoped_seebeck_coefficient_by_axis_microvolt_per_K": {"best conducting": {"300 K": -136, "600 K": -114, "900 K": -108}, "second": {"300 K": 87, "600 K": 73, "900 K": 53}, "third": {"300 K": null, "600 K": null, "900 K": null}}, "undoped_conductivity_over_relaxation_time_1e18_per_ohm_m_s": {"300 K": 0.63, "600 K": 2.5, "900 K": 5.1}, "undoped_conductivity_over_relaxation_time_by_axis_1e18_per_ohm_m_s": {"best conducting": {"300 K": 1.2, "600 K": 4.5, "900 K": 9.1}, "second": {"300 K": 0.61, "600 K": 2.5, "900 K": 5.2}, "third": {"300 K": null, "600 K": null, "900 K": 0.83}}, "undoped_carriers_of_each_sign_per_cm3": {"300 K": 3.3e+18, "600 K": 1.5e+19, "900 K": 3.7e+19}, "fermi_level_below_the_valence_band_top_eV": {"300 K": [-0.03, 0.0, 0.12, 0.37], "600 K": [-0.04, -0.02, 0.09, 0.34], "900 K": [-0.06, -0.04, 0.04, 0.3]}, "conductivity_mass_in_electron_masses": {"300 K": [0.41, 0.41, 0.46, 0.74], "600 K": [0.47, 0.47, 0.51, 0.84], "900 K": [0.58, 0.59, 0.62, 0.98]}, "seebeck_mass_in_electron_masses": {"300 K": [0.6, 0.6, 0.61, 1.4], "600 K": [0.65, 0.65, 0.7, 1.3], "900 K": [0.8, 0.81, 0.86, 1.3]}, "highest_power_factor_over_relaxation_time_1e10_W_per_m_K2_s": {"300 K": 7.1, "600 K": 20, "900 K": 32}, "doping_at_that_power_factor_per_cm3": {"300 K": 9e+20, "600 K": 9e+20, "900 K": 9e+20}, "seebeck_coefficient_at_that_power_factor_microvolt_per_K": {"300 K": 45, "600 K": 81, "900 K": 109}, "with_a_coefficient_of_at_least_100_microvolt_per_K": {"highest_power_factor_over_relaxation_time_1e10_W_per_m_K2_s": {"300 K": 4.4, "600 K": 17}, "doping_at_that_power_factor_per_cm3": {"300 K": 5e+19, "600 K": 4e+20}, "seebeck_coefficient_at_that_power_factor_microvolt_per_K": {"300 K": 118, "600 K": 101}}, "gap_of_these_bands_eV": 0.05}, "structure": {"cell": {"a": 3.713, "b": 13.709, "c": 6.472, "beta": 104.62}, "sites": [["Y", "4e", 0.0544, 0.1632, 0.1604], ["Y", "4e", 0.3676, 0.0553, 0.7397], ["C", "2a", 0, 0, 0], ["C", "4e", 0.2665, 0.6048, 0.0495], ["C", "4e", 0.3803, 0.6964, 0.0472], ["C", "4e", 0.4676, 0.2162, 0.9239]], "relaxed_in": "r²SCAN", "starting_structure": "a calculated one from the Materials Project"}, "ground_state": {"method": "r²SCAN", "program": "dft", "energy_above_hull_meV_per_atom": 0, "magnetic_order": "none"}, "notes_on_the_results": {"notes": ["The undoped crystal's own electrons and holes change the coefficient by 10 μV/K or more up to 10¹⁹ per cm³ at 300 K, up to 10²⁰ at 600 K and up to 10²⁰ at 900 K, and the second set's often at heavier doping and lower temperature too. Those values, of which some even have their sign reversed, hang on the gap, and on giving electrons and holes the same relaxation time. r²SCAN usually makes a gap too narrow. HSE06 gives these bands a gap of 0.33 eV.", "The bands have a gap of 0.05 eV, against a gap or overlap of under 0.05 eV without spin–orbit coupling. A narrow gap or an overlap can change much with the method, and these results with it.", "The sums count the calculated bands' states within 1.2 eV of the band edges, with BoltzTraP2's limit on the Fermi function's argument (fd._FD_XMAX) set to 60. For the second set, our script finds the mean squared velocity at each energy in bins of 0.005 meV, on up to eight randomly shifted k-meshes.", "BoltzTraP2 interpolated the bands from 2,366 k-points that symmetry leaves distinct, and misses further points near the edges by about 1 meV. The crystal's lattice planes lie up to 13.7 Å apart, so each k-point near a band edge was put on a line of 16 across the zone, at right angles to those planes. As a check, the sums were repeated with lines of half as many, and with a Fourier series that is smoother from one line to the next, and on a coarser mesh of the interpolated bands, each time with other random shifts. That changes the given tables of Seebeck coefficients and conductivities by 5% or less, with a coefficient's size taken as at least 86 μV/K and at most 500. Any that it changes by over 5%, or doesn't give, is null, as is an axis's coefficient wherever its conductivity is. So is any mass or power factor that rests on one, or itself changes by over 10%, or whose best doping isn't settled.", "If the real crystal has a gap, even HSE06 may leave it too narrow or closed, since the structure was relaxed without one, which can move the bonds that set it.", "The highest power factor is sought among the dopings of 10¹⁷ to 10²¹ per cm³ that give the coefficient the carriers' own sign, and leave the Fermi level within 0.5 eV of the gap. At 300 and 600 K its coefficient is under 100 μV/K in size, so the carriers' own conduction of heat would leave a poor thermoelectric.", "The remaining notes are on the crystal's structure and ground state.", "The ground state's bands, in r²SCAN, touch or overlap only slightly, and that functional can close a real gap."]}, "run_times": {"this_property": ["r²SCAN+SOC single point with band energies, 12 runs (22 atoms, 160 k-points): from 2.5 min (bands at 48 k-points) to 16 min (bands at 230 k-points) on 16 vCPUs, summing to 1.9 h.", "BoltzTraP2, band interpolation and Boltzmann transport, 4 runs (22 atoms, 9 bands): from 52 s (1,558 irreducible k-points) to 1.7 min (2,366 irreducible k-points) on 4 vCPUs, summing to 5.0 min.", "Together these used 31 vCPU-hours."]}}